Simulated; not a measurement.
{"formula": "Mg2CoCr3S8", "space_group": "R-3m", "property": "electric field gradients and quadrupole couplings", "method": {"name": "r²SCAN", "program": "dft", "known_error": "In our tests on 74 crystals, none a known magnet or with a U, 83 quadrupole couplings lay typically 10% from the measured ones, but small ones can be far off, and in four salts with nearly degenerate d orbitals Fe's Mössbauer splittings were mostly 1.6 to 3 times too large."}, "notes": ["The gradients are for atoms at rest. Vzz is the tensor's principal value of largest size. A coupling is the size of eQVzz/h, for the isotope's tabulated quadrupole moment Q (Stone, IAEA, INDC(NDS)-0833, 2021). A site's number counts its element's sites in the structure's order.", "The gradients are those of the magnetic state, whose order, uneven filling of the orbitals or slight distortion can give a site a gradient or an asymmetry that the structure's symmetry forbids. Where it makes a site's atoms differ, the largest is given. An NQR line leaves out the hyperfine field of that order, which would split it.", "The remaining notes are on the crystal's structure and ground state.", "r²SCAN can choose the wrong magnetic order, or give one to a crystal that really has none."], "caution": "Some of these results are doubtful; see the notes after them.", "structure": {"cell": {"a": 7.137, "c": 17.413}, "sites": [["Mg", "6c", 0, 0, 0.3748], ["Co", "3a", 0, 0, 0], ["Cr", "9d", 0.5, 0, 0.5], ["S", "6c", 0, 0, 0.2374], ["S", "18h", 0.146, 0.854, 0.0841]], "relaxed_in": "r²SCAN", "starting_structure": "a calculated one from the Materials Project"}, "values": {"sites": {"Mg": {"Vzz_1e21_V_per_m2": 0.079, "asymmetry": 0.0, "isotope": "25Mg", "quadrupole_coupling_size_MHz": 0.379, "highest_NQR_line_MHz": 0.114}, "Co": {"Vzz_1e21_V_per_m2": -0.49, "asymmetry": 0.0, "Vzz_axis": "along c", "isotope": "59Co", "quadrupole_coupling_size_MHz": 4.98, "highest_NQR_line_MHz": 1.07}, "Cr": {"Vzz_1e21_V_per_m2": -1.39, "asymmetry": 0.86, "isotope": "53Cr", "quadrupole_coupling_size_MHz": 5.04, "highest_NQR_line_MHz": 2.81}, "S1": {"Vzz_1e21_V_per_m2": -1.06, "asymmetry": 0.0, "isotope": "33S", "quadrupole_coupling_size_MHz": 1.77, "highest_NQR_line_MHz": 0.886}, "S2": {"Vzz_1e21_V_per_m2": 4.56, "asymmetry": 0.18, "isotope": "33S", "quadrupole_coupling_size_MHz": 7.65, "highest_NQR_line_MHz": 3.84}}}, "ground_state": {"method": "r²SCAN", "program": "dft", "energy_above_hull_meV_per_atom": 37, "magnetic_order": "antiferromagnetic"}, "notes_on_the_results": {"notes": ["By Löwdin's projections, Co's d orbitals hold 7.69 electrons, and dxy + dx²−y² − (dxz + dyz)/2 − dz² is +0.01, with z along the axis of Vzz. These counts move charge from anions to cations, so they compare only between sites with like neighbours, and to about 0.03 electron. A positive imbalance makes Vzz more positive, but uneven p orbitals, which aren't counted, often outweigh it.", "Where the asymmetry is near 1, Vzz's sign and axis say little.", "The remaining notes are on the crystal's structure and ground state.", "Without a U, the gap in r²SCAN of a compound with moments on an open d shell can be several times too narrow."]}, "run_times": {"this_property": ["r²SCAN single point with electric field gradients (28 atoms, 98 k-points, spin-polarised): 23 s on 16 vCPUs (AMD EPYC).", "r²SCAN single point (28 atoms, 98 k-points, spin-polarised): 40 s on 16 vCPUs (AMD EPYC).", "Together these used 17 vCPU-minutes."]}}